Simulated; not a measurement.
{"material": "KNb₀.₅Sb₀.₅O₃/KNbO₃ on KNb₀.₅Sb₀.₅O₃(001)", "family": "junctions of perovskite oxides", "design": {"substrate": "KNb0.5Sb0.5O3", "face": "001", "first": "KNb0.5Sb0.5O3", "second": "KNbO3"}, "junction": "KNb₀.₅Sb₀.₅O₃/KNbO₃ on KNb₀.₅Sb₀.₅O₃(001)", "structure": "perovskite", "substrate": "KNb₀.₅Sb₀.₅O₃", "face": "(001)", "method": {"program": "dft", "version": "0.2.0 for most permittivities and relaxations of superlattices", "settings": "PAW at 520 eV. Each layer is relaxed in r²SCAN as a strained bulk crystal. Its band edges are those of a dielectric-dependent hybrid, which is PBE0 with its share of exact exchange set once to the inverse of the layer's electronic permittivity in r²SCAN. r²SCAN adds the shifts from a finer k-mesh and from spin–orbit coupling. The potentials at the atoms of an r²SCAN superlattice line up the two layers, whose middles are held while the interfaces relax, and the barriers are the mean of its two interfaces'."}, "check_against_measurements": {"summary": "The barrier for holes was compared with five measured junctions (Schafranek et al., 2011; Treske et al., 2015; Baniecki et al., 2017; Kim et al., 2019; Hoffmann et al., 2026), which are too few for a verdict. Two of the five are photoemission values that their authors think 0.3 and 0.4 eV too small, and two more junctions were left out since laboratories disagree. Its mean error was 0.58 eV in a value, more than the measured values' mean size of 0.34 eV, and 0.43 eV in a change between two junctions, which beats predicting no change (0.73 eV) only through one of the five. Two barriers calculated as 1.1 eV were measured as 0.16 and 0.30 eV, and one calculated as −0.54 eV as 0.15 eV. HSE06, which hadn't been chosen beforehand, did better on the same five, with 0.37 eV in a value and 0.16 eV in a change. The barrier for electrons did worse than predicting no change, with a mean error of 1.2 eV on six junctions, whose values were derived from valence offsets and gaps, or from tunnelling fits that their authors call underestimates (Kim et al., 2017 and 2019; Cho et al., 2021). Alloys and the gaps are unchecked.", "properties": {"barrier for holes": {"bar": "missed, with too few cases, an error in a change of 0.43 eV, against a bar of 0.35 and 0.73 for predicting no change, and an error in a value of 0.58 eV, against a bar of 0.17", "least_change_taken_as_resolved": "0.75 eV"}}, "failed": {"barrier for electrons": "an error in a change of 0.83 eV, against a bar of 0.13 and 0.27 for predicting no change"}}, "warnings": "An alloy is one small ordered cell, the interfaces are undoped, and the atoms don't vibrate. Whether a layer could be grown, or would relax its strain, separate or take another structure, is untested. Each bulk layer keeps a centre of inversion, so a ferroelectric is calculated unpolarised. The superlattice's free planes can polarise. In five junctions with a titanate, barring their moves in the plane changed the r²SCAN line-up by up to 0.05 eV. Relaxed in the DFT code's r²SCAN, eleven alloys' lattice constants lay from 0.1% below to 0.8% above the interpolated ones, so an alloy's strains can be out by that much. Two B cations in equal amounts are in rock-salt order, whose gap may be far from a random alloy's. The layers share an AO plane at one interface and a BO₂ plane at the other, and the barriers are the mean of the two. Those planes leave no charge even where the cations' valences differ, so any electron gas is left out.", "definitions": "The barrier for electrons is the second layer's conduction edge less the first's, and that for holes is the first's valence edge less the second's. Of the four methods, the last is the result, and the only one that the check against measurements speaks of. The substrate only sets the lattice in the plane. Strain is positive under tension, against a lattice that in an alloy is interpolated linearly between calculated ones.", "barriers_from_the_first_layer_into_the_second_eV": {"r²SCAN": {"electrons": -0.974, "holes": -0.082}, "HSE06": {"electrons": -1.026, "holes": -0.168}, "dielectric-dependent hybrid": {"electrons": -1.131, "holes": -0.442}, "that hybrid with spin–orbit coupling": {"electrons": -1.174, "holes": -0.444}}, "calculated_alignment": "straddling (type I)", "layers": [{"material": "KNb₀.₅Sb₀.₅O₃", "is_an_ordered_model_of_an_alloy": true, "strains_along_the_cell_vectors_in_the_plane_percent": [0.0, 0.0], "principal_strains_in_the_plane_percent": [0.0, 0.0], "strain_along_the_growth_percent": -0.08, "mean_bonds_A": {"Nb–O": 1.99, "Sb–O": 1.99}, "mean_B_O_B_angles_degrees": {"in the plane": 180.0, "across the plane": 180.0}, "electronic_permittivity_r2scan": 4.48, "share_of_exact_exchange": 0.223, "orbitals_of_the_edges_r2scan": {"valence": {"O 2p": 1.0}, "conduction": {"O 2s": 0.21, "O 2p": 0.127, "Nb 4d": 0.323, "Sb 5s": 0.334}}, "gap_eV": {"r²SCAN": 3.014, "HSE06": 4.036, "dielectric-dependent hybrid": 4.528, "that hybrid with spin–orbit coupling": 4.527}, "structure_before_relaxing_A": {"symbols": ["O", "O", "O", "O", "O", "O", "O", "O", "O", "O", "O", "O", "Nb", "Sb", "Sb", "Nb", "K", "K", "K", "K"], "cell": [[5.629, 0.0, 0.0], [0.0, 5.629, 0.0], [0.0, 0.0, 7.96]], "positions": [[1.266525, 1.547975, -0.199015], [4.081025, 1.266525, 0.199015], [1.547975, 4.362475, -0.199015], [4.362475, 4.081025, 0.199015], [0.281428, 0.0, 1.99], [2.533072, 2.8145, 1.99], [1.266525, 1.547975, 4.179015], [4.081025, 1.266525, 3.780985], [1.547975, 4.362475, 4.179015], [4.362475, 4.081025, 3.780985], [-0.281428, 0.0, 5.97], [3.095928, 2.8145, 5.97], [0.0, 0.0, 0.0], [2.8145, 2.8145, 0.0], [0.0, 0.0, 3.98], [2.8145, 2.8145, 3.98], [2.8145, 0.0, 1.99], [0.0, 2.8145, 1.99], [2.8145, 0.0, 5.97], [0.0, 2.8145, 5.97]]}, "structure_after_relaxing_A": {"symbols": ["O", "O", "O", "O", "O", "O", "O", "O", "O", "O", "O", "O", "Nb", "Sb", "Sb", "Nb", "K", "K", "K", "K"], "cell": [[5.629, 0.0, 0.0], [0.0, 5.629, 0.0], [-0.000185, 0.0, 7.95397]], "positions": [[1.407027, 1.407366, 7.953726], [4.221724, 1.407276, 0.000288], [1.40709, 4.221724, 7.953681], [4.221788, 4.221634, 0.000243], [0.000236, -7.3e-05, 1.988423], [2.814172, 2.814427, 1.988562], [1.407132, 1.407224, 3.977273], [4.22162, 1.407134, 3.976741], [1.407195, 4.221866, 3.977228], [4.221683, 4.221776, 3.976697], [5.628579, 7.3e-05, 5.965547], [2.814643, 2.814573, 5.965408], [0.0, -0.0, 0.0], [2.8145, 2.8145, 0.0], [-9.3e-05, -0.0, 3.976985], [2.814407, 2.8145, 3.976985], [2.814278, 0.000186, 1.988429], [0.000129, 2.814686, 1.988556], [2.814536, -0.000186, 5.965541], [-0.000314, 2.814314, 5.965414]]}}, {"material": "KNbO₃", "is_an_ordered_model_of_an_alloy": false, "strains_along_the_cell_vectors_in_the_plane_percent": [-0.41, -0.41], "principal_strains_in_the_plane_percent": [-0.41, -0.41], "strain_along_the_growth_percent": 0.16, "mean_bonds_A": {"Nb–O": 1.994}, "mean_B_O_B_angles_degrees": {"in the plane": 180.0, "across the plane": 180.0}, "electronic_permittivity_r2scan": 5.71, "share_of_exact_exchange": 0.175, "orbitals_of_the_edges_r2scan": {"valence": {"O 2p": 1.0}, "conduction": {"Nb 4d": 1.0}}, "gap_eV": {"r²SCAN": 1.958, "HSE06": 2.841, "dielectric-dependent hybrid": 2.954, "that hybrid with spin–orbit coupling": 2.909}, "structure_before_relaxing_A": {"symbols": ["O", "O", "O", "O", "O", "O", "O", "O", "O", "O", "O", "O", "Nb", "Nb", "Nb", "Nb", "K", "K", "K", "K"], "cell": [[5.629, 0.0, 0.0], [0.0, 5.629, 0.0], [0.0, 0.0, 8.011577]], "positions": [[1.266525, 1.547975, -0.200318], [4.081025, 1.266525, 0.200318], [1.547975, 4.362475, -0.200318], [4.362475, 4.081025, 0.200318], [0.28141, 0.0, 2.002894], [2.53309, 2.8145, 2.002894], [1.266525, 1.547975, 4.206106], [4.081025, 1.266525, 3.805471], [1.547975, 4.362475, 4.206106], [4.362475, 4.081025, 3.805471], [-0.28141, 0.0, 6.008683], [3.09591, 2.8145, 6.008683], [0.0, 0.0, 0.0], [2.8145, 2.8145, 0.0], [0.0, 0.0, 4.005789], [2.8145, 2.8145, 4.005789], [2.8145, 0.0, 2.002894], [0.0, 2.8145, 2.002894], [2.8145, 0.0, 6.008683], [0.0, 2.8145, 6.008683]]}, "structure_after_relaxing_A": {"symbols": ["O", "O", "O", "O", "O", "O", "O", "O", "O", "O", "O", "O", "Nb", "Nb", "Nb", "Nb", "K", "K", "K", "K"], "cell": [[5.629, 0.0, 0.0], [0.0, 5.629, 0.0], [0.0, 0.0, 8.004772]], "positions": [[1.407319, 1.407175, 8.004893], [4.221819, 1.407325, -0.000121], [1.407181, 4.221675, 8.004893], [4.221681, 4.221825, -0.000121], [6.8e-05, -0.000286, 2.001193], [2.814432, 2.814214, 2.001193], [1.407319, 1.407175, 4.002265], [4.221819, 1.407325, 4.002507], [1.407181, 4.221675, 4.002265], [4.221681, 4.221825, 4.002507], [5.628932, 0.000286, 6.003579], [2.814568, 2.814786, 6.003579], [0.0, 0.0, 0.0], [2.8145, 2.8145, 0.0], [0.0, 0.0, 4.002386], [2.8145, 2.8145, 4.002386], [2.814618, -0.000205, 2.001193], [-0.000118, 2.814295, 2.001193], [2.814382, 0.000205, 6.003579], [0.000118, 2.814705, 6.003579]]}}], "superlattice": {"thicknesses_A": {"KNb₀.₅Sb₀.₅O₃": 21.9, "KNbO₃": 26.0}, "atoms_held": [1, 3, 6, 8, 11, 14, 17, 20, 23, 26, 29, 31, 34, 36, 39, 42, 45, 48, 51, 53, 56, 59, 63, 66, 70, 73, 76, 79, 82, 85, 89, 92, 95, 98, 102, 105, 108, 111, 115, 118], "structure_before_relaxing_A": {"symbols": ["O", "O", "O", "O", "O", "O", "O", "O", "O", "O", "O", "O", "O", "O", "O", "O", "O", "O", "O", "O", "O", "O", "O", "O", "O", "O", "O", "O", "O", "O", "O", "O", "O", "Nb", "Nb", "Nb", "Sb", "Sb", "Sb", "Sb", "Sb", "Nb", "Nb", "Nb", "K", "K", "K", "K", "K", "K", "K", "K", "K", "K", "K", "O", "O", "O", "O", "O", "O", "O", "O", "O", "O", "O", "O", "O", "O", "O", "O", "O", "O", "O", "O", "O", "O", "O", "O", "O", "O", "O", "O", "O", "O", "O", "O", "O", "O", "O", "O", "O", "O", "O", "Nb", "Nb", "Nb", "Nb", "Nb", "Nb", "Nb", "Nb", "Nb", "Nb", "Nb", "Nb", "Nb", "K", "K", "K", "K", "K", "K", "K", "K", "K", "K", "K", "K", "K"], "cell": [[5.629, 0.0, 0.0], [0.0, 5.629, 0.0], [-0.000509, 0.0, 47.888926]], "positions": [[1.406703, 1.407366, 47.888683], [1.407027, 1.407366, 7.953726], [1.406842, 1.407366, 15.907696], [4.221539, 1.407276, 7.954258], [4.221354, 1.407276, 15.908228], [1.406766, 4.221724, 47.888638], [1.40709, 4.221724, 7.953681], [1.406905, 4.221724, 15.907651], [4.221603, 4.221634, 7.954213], [4.221418, 4.221634, 15.908183], [0.000236, 5.628927, 1.988423], [5.1e-05, 5.628927, 9.942393], [-0.000134, 5.628927, 17.896363], [2.814172, 2.814427, 1.988562], [2.813987, 2.814427, 9.942532], [2.813802, 2.814427, 17.896502], [1.407132, 1.407224, 3.977273], [1.406947, 1.407224, 11.931243], [1.406762, 1.407224, 19.885213], [4.22162, 1.407134, 3.976741], [4.221435, 1.407134, 11.930711], [4.22125, 1.407134, 19.884681], [1.407195, 4.221866, 3.977228], [1.40701, 4.221866, 11.931198], [1.406825, 4.221866, 19.885168], [4.221683, 4.221776, 3.976697], [4.221498, 4.221776, 11.930667], [4.221313, 4.221776, 19.884637], [5.628579, 7.3e-05, 5.965547], [5.628394, 7.3e-05, 13.919517], [2.814643, 2.814573, 5.965408], [2.814458, 2.814573, 13.919378], [2.814273, 2.814573, 21.873348], [0.0, -0.0, 0.0], [5.628815, -0.0, 7.95397], [5.62863, -0.0, 15.90794], [2.814315, 2.8145, 7.95397], [2.81413, 2.8145, 15.90794], [5.628907, -0.0, 3.976985], [5.628722, -0.0, 11.930955], [5.628537, -0.0, 19.884925], [2.814407, 2.8145, 3.976985], [2.814222, 2.8145, 11.930955], [2.814037, 2.8145, 19.884925], [2.814278, 0.000186, 1.988429], [2.814093, 0.000186, 9.942399], [2.813908, 0.000186, 17.896369], [0.000129, 2.814686, 1.988556], [-5.6e-05, 2.814686, 9.942526], [5.628759, 2.814686, 17.896496], [2.814536, 5.628814, 5.965541], [2.814351, 5.628814, 13.919511], [5.628686, 2.814314, 5.965414], [5.628501, 2.814314, 13.919384], [5.628316, 2.814314, 21.873354], [1.40681, 1.407175, 23.874731], [1.40681, 1.407175, 31.879504], [1.40681, 1.407175, 39.884276], [4.22131, 1.407325, 23.87449], [4.22131, 1.407325, 31.879262], [4.22131, 1.407325, 39.884034], [4.22131, 1.407325, 47.888806], [1.406672, 4.221675, 23.874731], [1.406672, 4.221675, 31.879504], [1.406672, 4.221675, 39.884276], [4.221172, 4.221825, 23.87449], [4.221172, 4.221825, 31.879262], [4.221172, 4.221825, 39.884034], [4.221172, 4.221825, 47.888806], [5.628559, 5.628714, 25.875804], [5.628559, 5.628714, 33.880576], [-0.000441, 5.628714, 41.885348], [2.813923, 2.814214, 25.875804], [2.813923, 2.814214, 33.880576], [2.813923, 2.814214, 41.885348], [1.40681, 1.407175, 27.876876], [1.40681, 1.407175, 35.881648], [1.40681, 1.407175, 43.88642], [4.22131, 1.407325, 27.877117], [4.22131, 1.407325, 35.88189], [4.22131, 1.407325, 43.886662], [1.406672, 4.221675, 27.876876], [1.406672, 4.221675, 35.881648], [1.406672, 4.221675, 43.88642], [4.221172, 4.221825, 27.877117], [4.221172, 4.221825, 35.88189], [4.221172, 4.221825, 43.886662], [5.628423, 0.000286, 21.873418], [5.628423, 0.000286, 29.878189], [5.628423, 0.000286, 37.882962], [5.628423, 0.000286, 45.887733], [2.814059, 2.814786, 29.878189], [2.814059, 2.814786, 37.882962], [2.814059, 2.814786, 45.887733], [5.628491, -0.0, 23.87461], [5.628491, -0.0, 31.879382], [5.628491, -0.0, 39.884154], [2.813991, 2.8145, 23.87461], [2.813991, 2.8145, 31.879382], [2.813991, 2.8145, 39.884154], [2.8145, 2.8145, 0.0], [5.628491, -0.0, 27.876996], [5.628491, -0.0, 35.881769], [5.628491, -0.0, 43.886541], [2.813991, 2.8145, 27.876996], [2.813991, 2.8145, 35.881769], [2.813991, 2.8145, 43.886541], [2.814109, 5.628795, 25.875804], [2.814109, 5.628795, 33.880576], [2.814109, 5.628795, 41.885348], [5.628373, 2.814295, 25.875804], [5.628373, 2.814295, 33.880576], [5.628373, 2.814295, 41.885348], [2.813873, 0.000205, 21.873418], [2.813873, 0.000205, 29.878189], [2.813873, 0.000205, 37.882962], [2.813873, 0.000205, 45.887733], [5.628609, 2.814705, 29.878189], [-0.000391, 2.814705, 37.882962], [-0.000391, 2.814705, 45.887733]]}, "structure_after_relaxing_A": {"symbols": ["O", "O", "O", "O", "O", "O", "O", "O", "O", "O", "O", "O", "O", "O", "O", "O", "O", "O", "O", "O", "O", "O", "O", "O", "O", "O", "O", "O", "O", "O", "O", "O", "O", "Nb", "Nb", "Nb", "Sb", "Sb", "Sb", "Sb", "Sb", "Nb", "Nb", "Nb", "K", "K", "K", "K", "K", "K", "K", "K", "K", "K", "K", "O", "O", "O", "O", "O", "O", "O", "O", "O", "O", "O", "O", "O", "O", "O", "O", "O", "O", "O", "O", "O", "O", "O", "O", "O", "O", "O", "O", "O", "O", "O", "O", "O", "O", "O", "O", "O", "O", "O", "Nb", "Nb", "Nb", "Nb", "Nb", "Nb", "Nb", "Nb", "Nb", "Nb", "Nb", "Nb", "Nb", "K", "K", "K", "K", "K", "K", "K", "K", "K", "K", "K", "K", "K"], "cell": [[5.629, 0.0, 0.0], [0.0, 5.629, 0.0], [-0.000509, 0.0, 47.888926]], "positions": [[1.410154, 1.410817, 47.875665], [1.407027, 1.407366, 7.953726], [1.406215, 1.406739, 15.907147], [4.221539, 1.407276, 7.954258], [4.221981, 1.406649, 15.907679], [1.410217, 4.218273, 47.87562], [1.40709, 4.221724, 7.953681], [1.406278, 4.222351, 15.907102], [4.221603, 4.221634, 7.954213], [4.222045, 4.222261, 15.907634], [0.000236, 5.628927, 1.988935], [5.1e-05, 5.628927, 9.942393], [-0.000134, 5.628927, 17.902839], [2.814172, 2.814427, 1.989016], [2.813987, 2.814427, 9.942532], [2.813802, 2.814427, 17.889551], [1.409532, 1.409624, 3.97663], [1.406947, 1.407224, 11.931243], [1.408231, 1.408693, 19.891951], [4.21922, 1.409534, 3.976098], [4.221435, 1.407134, 11.930711], [4.219781, 1.408603, 19.891419], [1.409595, 4.219466, 3.976585], [1.40701, 4.221866, 11.931198], [1.408294, 4.220397, 19.891906], [4.219283, 4.219376, 3.976054], [4.221498, 4.221776, 11.930667], [4.219844, 4.220307, 19.891375], [5.628579, 7.3e-05, 5.96105], [5.628394, 7.3e-05, 13.919517], [2.814643, 2.814573, 5.975375], [2.814458, 2.814573, 13.919378], [2.814273, 2.814573, 21.879861], [0.0, -0.0, -0.029284], [5.628815, 0.0, 7.95397], [5.62863, 0.0, 15.908862], [2.814315, 2.8145, 7.95397], [2.81413, 2.8145, 15.906385], [5.628907, -0.0, 3.968543], [5.628722, 0.0, 11.930955], [5.628537, 0.0, 19.893364], [2.814407, 2.8145, 3.991927], [2.814222, 2.8145, 11.930955], [2.814037, 2.8145, 19.880713], [2.814278, 0.000186, 1.980854], [2.814093, 0.000186, 9.942399], [2.813908, 0.000186, 17.896879], [0.000129, 2.814686, 1.980981], [-5.6e-05, 2.814686, 9.942526], [5.628759, 2.814686, 17.897006], [2.814536, 5.628814, 5.967224], [2.814351, 5.628814, 13.919511], [5.628686, 2.814314, 5.967097], [5.628501, 2.814314, 13.919384], [5.628316, 2.814314, 21.886798], [1.408392, 1.408757, 23.883198], [1.40681, 1.407175, 31.879504], [1.403747, 1.404112, 39.883005], [4.219728, 1.408907, 23.882957], [4.22131, 1.407325, 31.879262], [4.224373, 1.404262, 39.882763], [4.217859, 1.410776, 47.875788], [1.408254, 4.220093, 23.883198], [1.406672, 4.221675, 31.879504], [1.403609, 4.224738, 39.883005], [4.21959, 4.220243, 23.882957], [4.221172, 4.221825, 31.879262], [4.224235, 4.224888, 39.882763], [4.217721, 4.218374, 47.875788], [5.628559, 5.628714, 25.863978], [5.628559, 5.628714, 33.880576], [-0.000441, 5.628714, 41.892847], [2.813923, 2.814214, 25.887336], [2.813923, 2.814214, 33.880576], [2.813923, 2.814214, 41.871352], [1.405058, 1.405423, 27.877485], [1.40681, 1.407175, 35.881648], [1.40557, 1.405935, 43.882699], [4.223062, 1.405573, 27.877726], [4.22131, 1.407325, 35.88189], [4.22255, 1.406085, 43.882941], [1.40492, 4.223427, 27.877485], [1.406672, 4.221675, 35.881648], [1.405432, 4.222915, 43.882699], [4.222924, 4.223577, 27.877726], [4.221172, 4.221825, 35.88189], [4.222412, 4.223065, 43.882941], [5.628423, 0.000286, 21.879328], [5.628423, 0.000286, 29.876271], [5.628423, 0.000286, 37.882962], [5.628423, 0.000286, 45.902674], [2.814059, 2.814786, 29.881034], [2.814059, 2.814786, 37.882962], [2.814059, 2.814786, 45.866725], [5.628491, 0.0, 23.884116], [5.628491, 0.0, 31.879382], [5.628491, -0.0, 39.863098], [2.813991, 2.8145, 23.86917], [2.813991, 2.8145, 31.879382], [2.813991, 2.8145, 39.901104], [2.8145, 2.8145, 0.017138], [5.628491, 0.0, 27.885016], [5.628491, 0.0, 35.881769], [5.628491, -0.0, 43.852039], [2.813991, 2.8145, 27.869194], [2.813991, 2.8145, 35.881769], [2.813991, 2.8145, 43.913495], [2.814109, 5.628795, 25.87727], [2.814109, 5.628795, 33.880576], [2.814109, 5.628795, 41.882655], [5.628373, 2.814295, 25.87727], [5.628373, 2.814295, 33.880576], [5.628373, 2.814295, 41.882655], [2.813873, 0.000205, 21.886862], [2.813873, 0.000205, 29.87842], [2.813873, 0.000205, 37.882962], [2.813873, 0.000205, 45.88245], [5.628609, 2.814705, 29.87842], [-0.000391, 2.814705, 37.882962], [-0.000391, 2.814705, 45.88245]]}}, "run_times": ["r²SCAN relaxation of a strained layer in the DFT code, 4 runs (20 atoms): 25 to 40 s each on 16 vCPUs (AMD EPYC, Intel Xeon).", "r²SCAN bands and permittivity of a strained layer in the DFT code, 2 runs (20 atoms): 61 to 229 s each on 16 vCPUs (AMD EPYC, Intel Xeon).", "r²SCAN, HSE06, dielectric-dependent hybrid and spin–orbit levels of a strained layer in the DFT code, 2 runs (20 atoms): 74 to 136 s each on 16 vCPUs (AMD EPYC).", "r²SCAN relaxation of the superlattice (120 atoms): 127 s on 16 vCPUs (AMD EPYC)."]}